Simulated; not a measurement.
{"formula": "BaAgBiSe3", "space_group": "P2_1/m", "property": "band gap under pressure", "method": {"name": "r²SCAN+rVV10, from cells of slightly less and more volume with the shape and atoms relaxed, at 0 K", "program": "dft", "known_error": "In our tests of r²SCAN on nine mostly stiff crystals without moments, the gap's dE/d ln V was on average 1.0 eV from the measured one and its dE/dP 7 meV per GPa, though a soft crystal's error per GPa can be many times that."}, "notes": ["The slopes leave out spin–orbit coupling, which can change them.", "The remaining notes are on the crystal's structure and ground state.", "r²SCAN+rVV10 puts Cu's and Ag's filled d levels too high, so such a compound's gap is typically 0.6 to 1.1 eV too narrow, and can close.", "With spin–orbit coupling a gap in r²SCAN+rVV10 is usually too narrow, so it needn't be nearer the real one than the gap without."], "values": {"gap_slope_with_pressure_meV_per_GPa": 37.6, "gap_slope_with_log_volume_eV": -1.52, "least_direct_gap_slope_with_log_volume_eV": -2.24, "hydrostatic_bulk_modulus_GPa": 40.3}, "structure": {"cell": {"a": 8.703, "b": 4.304, "c": 9.486, "beta": 105.05}, "sites": [["Ag", "2e", 0.0828, 0.25, 0.0867], ["Ba", "2e", 0.2004, 0.25, 0.7516], ["Bi", "2e", 0.6769, 0.25, 0.6541], ["Se", "2e", 0.1002, 0.25, 0.3778], ["Se", "2e", 0.5547, 0.25, 0.3395], ["Se", "2e", 0.7536, 0.25, 0.9782]], "relaxed_in": "r²SCAN+rVV10", "starting_structure": "a calculated one from the Alexandria database"}, "ground_state": {"method": "r²SCAN+rVV10", "program": "dft", "energy_above_hull_meV_per_atom": 8, "band_gap_eV": 1.17, "band_gap_with_spin_orbit_eV": 0.63, "magnetic_order": "none"}, "notes_on_the_results": {"notes": ["With 2% less and more volume (steps of 0.02 in ln V), and the shape and atoms relaxed, the pressure changes by +0.83 and −0.78 GPa, which is a bulk modulus of 40.3 GPa. Each 1% of volume changes a by 0.62%, b by 0.15% and c by 0.18%, and the angles too.", "The r²SCAN+rVV10 gap changes by +28 meV when squeezed and by −32 meV when stretched, so dE/d ln V is −1.52 eV and dE/dP is 37.6 meV per GPa.", "The least direct gap changes by +44 meV when squeezed and by −45 meV when stretched, so its dE/d ln V is −2.24 eV and its dE/dP is 55.5 meV per GPa."]}, "run_times": {"this_property": ["r²SCAN+rVV10 relaxation in a fixed cell, 9 runs (12 atoms, 120 k-points): from 19 s (3 steps) to 34 s (6 steps) on 16 vCPUs (AMD EPYC), summing to 3.7 min.", "r²SCAN+rVV10 single point with band energies, 3 runs (12 atoms): from 9 s (30 k-points, bands at 46 k-points) to 10 s (32 k-points, bands at 57 k-points) on 16 vCPUs (AMD EPYC), summing to 28 s.", "Together these used 66 vCPU-minutes."]}}